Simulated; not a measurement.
{"formula": "KTiS2", "space_group": "R-3m", "property": "magnetocrystalline anisotropy and orbital moments", "method": {"name": "r²SCAN with spin–orbit coupling, in the projected form, by second variation, summed by tetrahedra", "program": "dft", "known_error": "On 20 ferromagnetic metals in our tests, given their measured structures and orders, it had the measured easy direction for 16 and the anisotropy constant within a factor of two for 10, but another order can reverse its sign. r²SCAN has no unique form for spins that can tilt. On 60 random magnets with small cells, in the DFT code but with smearing, older PAW data and coarser k-meshes, the spin–orbit part in its multicollinear form, which we trust less, differed from the projected form's by a median of 21%, and had the other sign for 6. In the projected form, second variation came within 10% of self-consistent runs for 56 of the 58 of those that had both."}, "notes": ["The anisotropy is for 0 K, and includes the dipolar energy. We haven't tested the orbital moments against measurements.", "The remaining notes are on the crystal's structure and ground state.", "Without a U, r²SCAN can turn an insulating sulfide or selenide with moments into a metal, as r²SCAN did GaV₄S₈ in our tests, though most such metals had no gap in HSE06 either.", "r²SCAN can give a metal moments that are too large, or that the real one lacks, and can choose the wrong order."], "caution": "The crystal's structure or ground state is in some doubt; see the notes after the results.", "structure": {"cell": {"a": 3.655, "c": 21.752}, "sites": [["K", "3a", 0, 0, 0], ["Ti", "3b", 0, 0, 0.5], ["S", "6c", 0, 0, 0.2296]], "relaxed_in": "r²SCAN", "starting_structure": "a calculated one from the Materials Project"}, "values": {"anisotropy_constant_MJ_per_m3": -0.028, "anisotropy_energy_meV_per_magnetic_atom": -0.014, "easy_plane_at_right_angles_to": "c", "direction_is_clear_of_the_k_point_error": true, "orbital_moments_μB": {"spins along c": {"Ti": -0.014}, "spins along a": {"Ti": -0.019}}}, "ground_state": {"method": "r²SCAN", "program": "dft", "energy_above_hull_meV_per_atom": 34, "magnetic_order": "antiferromagnetic", "kind_of_order_is_decided_in_this_method": false}, "notes_on_the_results": {"notes": ["In the calculated order, spins are parallel out to 7.31 Å, and opposed in all of the Ti–Ti pairs at 7.55 Å and in all at 8.39 Å. The real crystal's pattern can be another.", "Spin–orbit coupling is added to the collinear state by second variation. In r²SCAN the spin moments within atomic spheres are Ti ±0.78 μB.", "The spins lie in the plane at right angles to c. Along c they cost 0.0144 meV per magnetic atom more, so K = −0.0276 MJ/m³, to within about 0.0006 from the k-points and how they are summed.", "In meV per magnetic atom, the energy along a less that along c is made of −0.0071 from spin–orbit coupling in second variation with smearing, +0.0006 from removing the smearing and −0.0080 from the dipolar fields between the atoms (without a sample's shape). Half the change in each element's spin–orbit energy is K +0.0006, Ti −0.0081, S +0.0004. That splits what two elements cause together equally between them, and would add up to the first part if second order were exact.", "Orbital moments are means over a site's atoms, projected on orthogonalised (Löwdin) atomic orbitals, in second variation, and positive where parallel to the atom's spin.", "The dipolar part is summed over the spin density of the run without spin–orbit coupling. It leaves out each atom's field on itself, taking an atom to be all the points that lie nearest to it. With touching spheres as the atoms, it would be −0.0073 meV per magnetic atom, in place of −0.0080.", "In its projected form, r²SCAN sees the spin density only along the direction that is being tested, so a tilt of the spins away from that direction has no exchange field.", "The finest k-mesh has 2,048 points. The directions' energies are summed on it by tetrahedra, which have no smearing but converge more slowly with the k-mesh. The density, the spin and orbital moments and the elements' shares have a Gaussian smearing of 0.1 eV. The PAW data and the cutoff, of 396 eV, are the defaults of the DFT code.", "The remaining notes are on the crystal's structure and ground state.", "The magnetic order is undecided, since the lowest states are too close to rank with confidence.", "The Ti ions lie on a symmetry axis and, by a rough count from the net moment, may have their d level partly filled, and no run started from a Jahn–Teller distortion that alternates from ion to ion. So r²SCAN could have missed a gap that needs such a distortion, or an order of the orbitals or charges."]}, "run_times": {"this_property": ["r²SCAN single point (8 atoms, 256 k-points, spin-polarised): 17 s on 4 vCPUs (Intel Xeon).", "NumPy and SciPy, dipolar sum over the spin density: 5 s on 4 vCPUs (Intel Xeon).", "r²SCAN single point with force-theorem magnetic anisotropy, continued from the converged state, 2 runs (8 atoms, 256 k-points, spin-polarised): 42 s and 2.2 min (2,048-point k-mesh for the non-self-consistent bands) on 4 vCPUs (Intel Xeon).", "Together these used 13 vCPU-minutes."]}}